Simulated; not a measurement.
{"formula": "Sc8GaC4", "space_group": "I4/m", "property": "magnetic ground state among collinear orders", "method": {"name": "r²SCAN", "program": "dft", "known_error": "On metals with no moment on V to Ni or in an f shell in our tests, it told rightly whether a magnet has a net moment or is an antiferromagnet in 4 of 7, gave moments to 7 of 18 that have no magnetic order, and made weak magnets' moments several times too large. Its competing phases and elements may have used any of our builds. Put on one zero, their energies agreed within 0.13 meV per atom in nine of ten, but about one magnetic run in fifty ended in another state."}, "notes": ["The moments are spins alone, and a site's is that within a sphere whose radius is about 0.4 of its atom's shortest bond.", "A label such as Sc1 counts that element's sites, in the structure's order.", "The polarisation is averaged over about 0.1 eV."], "caution": "Some of these results are doubtful; see the notes after them.", "structure": {"cell": {"a": 11.43, "c": 3.392}, "sites": [["Sc", "8h", 0.0442, 0.3411, 0], ["Sc", "8h", 0.3132, 0.3522, 0], ["Ga", "2a", 0, 0, 0], ["C", "8h", 0.1533, 0.6759, 0]], "relaxed_in": "r²SCAN", "starting_structure": "a calculated one from the Alexandria database"}, "values": {"magnetic_order": "ferromagnetic", "kind_of_order_is_decided_in_this_method": true, "net_moment_μB_per_formula_unit": 1.81, "magnetisation_T": 0.095, "site_moments_μB": {"Sc1": 0.08, "Sc2": 0.1, "Ga": -0.08, "C": -0.03}, "spin_polarisation_at_fermi_level_percent": 58, "list_of_orders": [{"order": "parallel spins", "energy_meV_per_magnetic_atom": 0}, {"order": "no moments", "energy_meV_per_magnetic_atom": 9.0}]}, "ground_state": {"method": "r²SCAN", "program": "dft", "energy_above_hull_meV_per_atom": 110}, "notes_on_the_results": {"notes": ["By their coarse meshes of k-points, the list's energies can be several meV off.", "DFT often gives a metal weak moments that the real one lacks, so this one's may not be real.", "This is the lowest state found from eight collinear starts. The list's distances and energies, per Sc, are from rougher runs with fewer k-points, on the structure relaxed from parallel spins. With the full k-points, and relaxed only where that promised a gain, the best other state lies 8.8 meV per Sc higher."]}}